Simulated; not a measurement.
{"formula": "La2OsPtP2O2", "space_group": "P-4m2", "property": "band gap", "method": {"name": "HSE06, without phonons or spin–orbit coupling, but for the values that name the coupling", "program": "dft", "known_error": "In our tests HSE06 closed several narrow gaps, of up to 0.3 eV, and an optical one of 0.75 eV. A zero can also be false where the real crystal has a lower symmetry."}, "notes": ["The calculation keeps the crystal's symmetry, so it could miss a gap that needs orbitals or charges to order, or atoms to pair."], "values": {"band_gap_eV": 0.0, "band_gap_with_spin_orbit_eV": 0.0}, "structure": {"cell": {"a": 4.014, "c": 8.709}, "sites": [["La", "2g", 0, 0.5, 0.3565], ["Os", "1a", 0, 0, 0], ["Pt", "1b", 0.5, 0.5, 0], ["P", "2g", 0, 0.5, 0.8511], ["O", "1c", 0.5, 0.5, 0.5], ["O", "1d", 0, 0, 0.5]], "relaxed_in": "r²SCAN", "starting_structure": "a calculated one from the Open Quantum Materials Database"}, "ground_state": {"method": "r²SCAN", "program": "dft", "energy_above_hull_meV_per_atom": 40, "band_gap_eV": 0.0, "band_gap_with_spin_orbit_eV": 0.0, "magnetic_order": "none"}, "notes_on_the_results": {"notes": ["When HSE06 is made self-consistent with spin–orbit coupling, there is still no gap."]}, "run_times": {"this_property": ["HSE06 single point with band energies (8 atoms, 147 k-points, bands at 11 k-points): 33 s on 16 vCPUs (Intel Xeon).", "HSE06 single point (8 atoms, 147 k-points): 34 s on 16 vCPUs (Intel Xeon).", "r²SCAN+SOC single point with band energies (8 atoms, 192 k-points, with a search for the band edges over many further k-points): 23 s on 16 vCPUs (Intel Xeon).", "HSE06+SOC single point with band energies (8 atoms, 147 k-points, bands at 4 k-points): 4.4 min on 16 vCPUs (Intel Xeon).", "Together these used 95 vCPU-minutes."]}}